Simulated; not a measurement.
{"formula": "La2Ni", "space_group": "C2/m", "property": "orbital make-up of the electronic states", "method": {"name": "r²SCAN, with Löwdin's projections of the states", "program": "our DFT code", "known_error": "In our tests on 61 crystals, our DFT code and VASP agreed within 0.05 eV on a centre and 1 point on a share nine times in ten, but another choice of orbitals often changes a share by 10 to 60% of itself, and typically moves a centre by 0.1 eV, or by 0.3 for an early metal's d and 0.7 for a metal's p."}, "notes": ["Our DFT code projects the states on free atoms' orbitals, made orthogonal by Löwdin's method, and our own script averages over energy, so counts and shares are approximate.", "A shell's centre is the mean energy of the middle 80% of its filled states, over all its element's atoms, and its marks are the means around their 10% and 90% points. Its count includes its share of the bonds, so a formally empty shell has one too.", "Energies are from the Fermi level, and states are counted down to −12 eV, or −17 for La 5d. A shell may have gaps between its marks, so its centre is a mean and needn't be a level. Weight in a distant band can pull a mark far out, and the centre too.", "Densities of states are of both spins, and are converged to about 5%, except beside narrow peaks and in dips. Those at the Fermi level are averaged over about 0.1 eV, so beside a steep edge they take in its tail.", "The rest of the states lies in shells that aren't named, such as most elements' outer s, or in no orbital, as between the atoms. Most metals' empty p shells aren't projected on, so their neighbours' counts and shares take in part of that weight.", "The d shell of La is wide enough to take in part of the neighbours' states, so its weight in the filled states and at the Fermi level can be too high.", "The f shell of La is empty in the free atom, so its count is mixed in from other states, and its weight in the filled states and at the Fermi level depends much on the projection."], "caution": "The crystal's structure or ground state is in some doubt; see the notes after the results.", "values": {"filled_shells": {"La 5d": {"electrons_per_atom": 2.3, "centre_eV": -1.48, "lower_mark_eV": -3.0, "upper_mark_eV": -0.2}, "La 4f": {"electrons_per_atom": 0.2, "centre_eV": -1.31, "lower_mark_eV": -2.6, "upper_mark_eV": -0.2}, "Ni 3d": {"electrons_per_atom": 8.8, "centre_eV": -1.98, "lower_mark_eV": -2.5, "upper_mark_eV": -1.4}}, "states_at_the_fermi_level_per_eV_per_atom": 0.91, "mean_states_per_eV_per_atom_in_ranges_from_the_fermi_level": {"−1.5 to 0 eV": 0.89, "−0.3 to 0 eV": 0.99, "0 to 0.3 eV": 0.89, "0 to 1.5 eV": 1.37}, "shares_at_the_fermi_level_percent": {"La 5d": 67, "Ni 3d": 11, "La 4f": 7, "the rest": 14}, "states_at_the_fermi_level_per_eV_per_atom_of_its_element": {"La 5d": 0.92, "La 4f": 0.097, "Ni 3d": 0.31}}, "structure": {"cell": {"a": 12.914, "b": 3.843, "c": 8.581, "beta": 127.3}, "sites": [["La", "4i", 0.0855, 0, 0.3958], ["La", "4i", 0.3289, 0, 0.922], ["Ni", "4i", 0.3756, 0, 0.3135]], "relaxed_in": "r²SCAN", "starting_structure": "a calculated one from the Alexandria database"}, "ground_state": {"method": "r²SCAN", "program": "our DFT code", "energy_above_hull_meV_per_atom": 17, "magnetic_order": "ferromagnetic", "kind_of_order_is_decided_in_this_method": false}, "notes_on_the_results": {"notes": ["Within 1.5 eV of the Fermi level the density of states, per eV and atom and averaged over about 0.1 eV, is highest (1.97) at +1.40 eV. Within 1.5 eV of the Fermi level it is lowest (0.63) at −1.30 eV.", "The remaining notes are on the crystal's structure and ground state.", "The magnetic order is undecided, since a rougher run with opposed spins, which are slight within the atomic spheres, ended near or below parallel spins and wasn't followed up. DFT often gives a metal weak moments that the real one lacks, so this one's may not be real."]}, "run_times": {"this_property": ["Our DFT code, r²SCAN single point with density of states (6 atoms, 10×10×10 k-mesh, 19×19×19 k-mesh for the density of states, spin-polarised): 3.5 min on 16 vCPUs (AMD EPYC)."]}}